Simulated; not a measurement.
{"formula": "PbPdPuSe3", "space_group": "P2_1/m", "property": "a calculation that gave no result", "of": {"calculation": "relaxation and ground state"}, "method": {"name": "r²SCAN+rVV10", "program": "dft"}, "structure": {"left_out_as_possibly_compressed": true, "relaxed_in": null, "starting_structure": "a calculated one from the Alexandria database"}, "notes_on_the_results": {"notes": ["It was stopped before it finished."]}, "run_times": {"relaxation_and_ground_state": ["The learned potential PET-OMat, first guess at the structure, which DFT may not use (12 atoms): 7 s on 4 vCPUs (AMD EPYC).", "r²SCAN+rVV10 single point (12 atoms, 36 k-points, spin-polarised): 4.5 min on 4 vCPUs (Intel Xeon).", "r²SCAN+rVV10 single point, 11 runs (spin-polarised, light settings): from 69 s (12 atoms, 160 k-points) to 17 min (24 atoms, 80 k-points) on 16 vCPUs, summing to 54 min.", "r²SCAN+rVV10 single point, 6 runs (spin-polarised, light settings): from 5.4 min (24 atoms, 84 k-points) to 3.7 h (48 atoms, 48 k-points) on 32 vCPUs (Intel Xeon), summing to 5.1 h.", "r²SCAN+rVV10 relaxation, 5 runs (spin-polarised): from 11 min (24 atoms, 192 k-points, 2 steps) to 4.2 h (48 atoms, 32 k-points, 17 steps) on 16 vCPUs, summing to 5.4 h.", "r²SCAN+rVV10 relaxation, 3 runs (spin-polarised): from 57 min (12 atoms, 384 k-points, 8 steps) to 96 min (48 atoms, 96 k-points, 2 steps) on 32 vCPUs (Intel Xeon), summing to 3.8 h.", "r²SCAN+rVV10 single point, with its SCF unconverged (48 atoms, 48 k-points, spin-polarised, light settings): 32 min on 16 vCPUs (Intel Xeon).", "r²SCAN+rVV10 single point, with its SCF unconverged, 2 runs (48 atoms, 96 k-points, spin-polarised): 53 min to 2.6 h each on 32 vCPUs (Intel Xeon).", "r²SCAN+rVV10 relaxation, with its SCF unconverged, 5 runs (spin-polarised): from 10 min (12 atoms, 384 k-points) to 2.4 h (48 atoms, 48 k-points) on 16 vCPUs (Intel Xeon), summing to 5.2 h.", "r²SCAN+rVV10 relaxation, with its SCF unconverged (48 atoms, 96 k-points, spin-polarised): 68 min on 32 vCPUs (Intel Xeon).", "r²SCAN+rVV10 relaxation, out of memory, 3 runs (48 atoms, spin-polarised): from 7 s (96 k-points) to 10 s (48 k-points) on 32 vCPUs (Intel Xeon), summing to 26 s.", "r²SCAN+rVV10 single point, out of memory (48 atoms, 96 k-points, spin-polarised): 3 s on 32 vCPUs (Intel Xeon).", "Together these used 624 vCPU-hours."]}}